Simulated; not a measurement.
{"formula": "Ta3S4", "space_group": "P6_3/m", "property": "relaxed structure and formation energy", "method": {"name": "r²SCAN", "program": "dft", "known_error": "On compounds other than oxides and halides in our tests, it missed measured formation enthalpies by 0.06 eV per atom and volumes by 1.6% on average. Its competing phases and elements may have used any of our builds. Put on one zero, their energies agreed within 0.13 meV per atom in nine of ten, but about one magnetic run in fifty ended in another state."}, "notes": ["A learned potential took the relaxation's first steps, and DFT finished it. No distortion of lower symmetry was looked for, except any that an order of spins or orbitals brings, so the crystal may be unstable against one.", "The values with spin–orbit coupling rest on a further run, with no atom moved. All the others leave it out.", "The hull is built from a list of measured and predicted phases of these elements, in the same method. Most of those were relaxed by a learned potential and then loosely by DFT, which in a few left the potential's cell as it was.", "In our tests the cohesive energies of 22 transition metals missed by 0.4 eV per atom on average, and a compound carries its elements' errors in proportion.", "The states at the Fermi level are averaged over about 0.1 eV.", "A label such as S1 counts that element's sites, in the structure's order.", "The formation energy is relative to bcc Ta and orthorhombic S₈."], "structure": {"cell": {"a": 9.634, "c": 3.34}, "sites": [["Ta", "6h", 0.4846, 0.1099, 0.25], ["S", "2c", "1/3", "2/3", 0.25], ["S", "6h", 0.3461, 0.2851, 0.25]], "relaxed_in": "r²SCAN", "before_relaxation": {"source": "a calculated one from the Open Quantum Materials Database", "space_group": "P6_3/m", "cell": {"a": 9.637, "c": 3.343}, "sites": [["Ta", "6h", 0.4853, 0.1125, 0.25], ["S", "2c", "1/3", "2/3", 0.25], ["S", "6h", 0.3454, 0.2849, 0.25]]}}, "values": {"formation_energy_eV_per_atom": -1.145, "energy_above_hull_meV_per_atom": 22, "cohesive_energy_eV_per_atom": 6.24, "band_gap_eV": 0.0, "states_at_fermi_level_per_eV_per_atom": 0.44, "unenhanced_sommerfeld_coefficient_mJ_per_K2_per_mol_of_atoms": 1.03, "density_g_per_cm3": 8.3, "volume_Å3_per_atom": 19.17, "magnetic_order": "none", "formation_energy_with_spin_orbit_eV_per_atom": -1.138, "band_gap_with_spin_orbit_eV": 0.0, "states_at_fermi_level_with_spin_orbit_per_eV_per_atom": 0.44, "dimensions_of_bonding": 3, "is_polar": false, "nearest_neighbours_Å": {"Ta–S": 2.46}, "neighbours": {"Ta": "6 S at 2.46 to 2.62 Å and 6 Ta (2 at 2.83, 2 at 3.34 and 2 at 3.44 Å) [TaS₆ octahedron, angles 79 to 110°]", "S1": "6 Ta at 2.59 Å", "S2": "4 Ta (2 at 2.46, 1 at 2.49 and 1 at 2.62 Å)"}, "lowest_mixture_of_other_formulas": [{"formula": "Ta2S3", "space_group": "P6_322", "share_of_atoms": 0.857, "formation_energy_eV_per_atom": -1.215, "structure_is_by_analogy": true}, {"formula": "Ta3S2", "space_group": "Aem2", "share_of_atoms": 0.143, "formation_energy_eV_per_atom": -0.88, "structure_is_from": "the Materials Project"}], "energy_above_that_mixture_meV_per_atom": 22}, "notes_on_the_results": {"notes": ["Through its 6 S, Ta shares faces with 2 Ta, edges with 4 Ta, and corners with 8 Ta (Ta–S–Ta 128 to 135°).", "Learned potentials relaxed some other structures of this formula and put them higher, and DFT didn't calculate them. The nearest is in space group C2/m, and is estimated to lie about 60 meV per atom higher.", "The relaxed crystal is itself among the listed phases, one built by analogy with a form of Nb₃S₄.", "No lower state came from starting with parallel spins."]}, "run_times": {"relaxation_and_ground_state": ["The learned potential PET-MAD, first guess at the structure, which DFT may not use (14 atoms): 12 s on 4 vCPUs (Intel Xeon).", "r²SCAN single point, 3 runs (14 atoms): from 11 s (176 k-points, light settings) to 16 s (375 k-points) on 4 vCPUs (AMD EPYC), summing to 43 s.", "r²SCAN single point, 2 runs (14 atoms, 176 k-points, spin-polarised, light settings): 6 to 8 s each on 16 vCPUs (AMD EPYC).", "r²SCAN relaxation (14 atoms, 176 k-points, 6 steps): 9 s on 16 vCPUs (AMD EPYC).", "r²SCAN single point with band energies (14 atoms, 192 k-points, bands at 127 k-points): 11 s on 16 vCPUs (AMD EPYC).", "r²SCAN single point with density of states (14 atoms, 81 k-points, 648-point k-mesh for the density of states): 7 s on 16 vCPUs (AMD EPYC).", "r²SCAN+SOC single point with density of states (14 atoms, 81 k-points, 648-point k-mesh for the density of states): 19 s on 16 vCPUs (AMD EPYC).", "Together these used 20 vCPU-minutes."]}}